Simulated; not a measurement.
{"formula": "Ba2PtInO6", "space_group": "R-3m", "property": "electric field gradients and quadrupole couplings", "method": {"name": "r²SCAN", "program": "dft", "known_error": "In our tests on 74 crystals, none a known magnet or with a U, 83 quadrupole couplings lay typically 10% from the measured ones, but small ones can be far off, and in four salts with nearly degenerate d orbitals Fe's Mössbauer splittings were mostly 1.6 to 3 times too large."}, "notes": ["The gradients are for atoms at rest. Vzz is the tensor's principal value of largest size. A coupling is the size of eQVzz/h, for the isotope's tabulated quadrupole moment Q (Stone, IAEA, INDC(NDS)-0833, 2021). A site's number counts its element's sites in the structure's order.", "Spin–orbit coupling is left out, which can move the gradients at and beside Pt and In. In our tests it moved some heavy elements' by next to nothing, and Bi's in Bi₂Se₃ by over half.", "The gradients are those of the magnetic state, whose order, uneven filling of the orbitals or slight distortion can give a site a gradient or an asymmetry that the structure's symmetry forbids. Where it makes a site's atoms differ, the largest is given. An NQR line leaves out the hyperfine field of that order, which would split it.", "The remaining notes are on the crystal's structure and ground state.", "Without a U, r²SCAN can turn an insulating oxide or halide with moments into a metal.", "The magnetic orders were compared without spin–orbit coupling, which is strong on Pt, and can change which is lowest.", "r²SCAN can give a metal moments that are too large, or that the real one lacks, and can choose the wrong order."], "caution": "Some of these results are doubtful; see the notes after them.", "structure": {"cell": {"a": 5.875, "c": 29.692}, "sites": [["Ba", "6c", 0, 0, 0.1313], ["Ba", "6c", 0, 0, 0.2854], ["Pt", "3a", 0, 0, 0], ["Pt", "3b", 0, 0, 0.5], ["In", "6c", 0, 0, 0.4074], ["O", "18h", 0.156, 0.844, 0.4587], ["O", "18h", 0.1573, 0.8427, 0.0384]], "relaxed_in": "r²SCAN", "starting_structure": "a calculated one from the Alexandria database"}, "values": {"sites": {"Ba1": {"Vzz_1e21_V_per_m2": 3.14, "asymmetry": 0.0, "isotope": "137Ba", "quadrupole_coupling_size_MHz": 17.9, "highest_NQR_line_MHz": 8.96}, "Ba2": {"Vzz_1e21_V_per_m2": 3.81, "asymmetry": 0.0, "isotope": "137Ba", "quadrupole_coupling_size_MHz": 21.7, "highest_NQR_line_MHz": 10.9}, "Pt1": {"Vzz_1e21_V_per_m2": null}, "Pt2": {"Vzz_1e21_V_per_m2": null}, "In": {"Vzz_1e21_V_per_m2": -1.19, "asymmetry": 0.0, "Vzz_axis": "along c", "isotope": "115In", "quadrupole_coupling_size_MHz": 22.2, "highest_NQR_line_MHz": 3.69}, "O1": {"Vzz_1e21_V_per_m2": 9.86, "asymmetry": 0.41, "isotope": "17O", "quadrupole_coupling_size_MHz": 6.1, "highest_NQR_line_MHz": 1.78}, "O2": {"Vzz_1e21_V_per_m2": 13.3, "asymmetry": 0.09, "isotope": "17O", "quadrupole_coupling_size_MHz": 8.2, "highest_NQR_line_MHz": 2.46}}}, "ground_state": {"method": "r²SCAN", "program": "dft", "energy_above_hull_meV_per_atom": 35, "magnetic_order": "ferromagnetic"}, "notes_on_the_results": {"notes": ["In 10²¹ V/m², Vzz comes out as +3.8 (asymmetry 0.00) at Pt1 and −10.6 (asymmetry 0.00) at Pt2. That isn't given as a value, since it's what is left of large parts that cancel, on which our codes have disagreed.", "By Löwdin's projections, In's p orbital along the axis of Vzz holds 0.44 electrons, and the two across it 0.43 each on average. These counts move charge from anions to cations, so they compare only between sites with like neighbours, and to about 0.03 electron. In our tests an imbalance of under 0.2 electron followed the gradient poorly.", "At Ba1, Ba2, O1 and O2, a coarser mesh of k-points may change the gradient by up to a quarter, or by 0.04 × 10²¹ V/m² where it is small.", "The remaining notes are on the crystal's structure and ground state.", "The Pt ions lie on a symmetry axis and, by a rough count from the net moment, may have their d level partly filled. Uniform strains that split it led to no clearly lower state, but no run started from a Jahn–Teller distortion that alternates from ion to ion. So r²SCAN could have missed a gap that needs such a distortion, or an order of the orbitals or charges.", "Spin–orbit coupling takes the ground state's density of states at the Fermi level from 0.48 to 0.33 per eV per atom.", "Spin–orbit coupling takes the ground state's largest spin moment from 0.39 to 0.26 μB."]}, "run_times": {"this_property": ["r²SCAN single point with electric field gradients, 2 runs (20 atoms, spin-polarised): 41 s (338 k-points) and 65 s (864 k-points) on 16 vCPUs (AMD EPYC).", "r²SCAN single point (20 atoms, 338 k-points, spin-polarised): 52 s on 16 vCPUs (AMD EPYC).", "Together these used 42 vCPU-minutes."]}}